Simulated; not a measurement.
{"formula": "ScCo2SiB", "space_group": "I4mm", "property": "orbital make-up of the electronic states", "method": {"name": "r²SCAN, with Löwdin's projections of the states", "program": "our DFT code", "known_error": "In our tests on 61 crystals, our DFT code and VASP agreed within 0.05 eV on a centre and 1 point on a share nine times in ten, but another choice of orbitals often changes a share by 10 to 60% of itself, and typically moves a centre by 0.1 eV, or by 0.3 for an early metal's d and 0.7 for a metal's p."}, "notes": ["Our DFT code projects the states on free atoms' orbitals, made orthogonal by Löwdin's method, and our own script averages over energy, so counts and shares are approximate.", "A shell's centre is the mean energy of the middle 80% of its filled states, over all its element's atoms, and its marks are the means around their 10% and 90% points. Its count includes its share of the bonds, so a formally empty shell has one too.", "Energies are from the Fermi level, and states are counted down to −12 eV, or −17 for Sc 3d, Si 3p and B 2p. A shell may have gaps between its marks, so its centre is a mean and needn't be a level. Weight in a distant band can pull a mark far out, and the centre too.", "Densities of states are of both spins, and are converged to about 5%, except beside narrow peaks and in dips. Those at the Fermi level are averaged over about 0.1 eV, so beside a steep edge they take in its tail.", "The rest of the states lies in shells that aren't named, such as most elements' outer s, or in no orbital, as between the atoms. Most metals' empty p shells aren't projected on, so their neighbours' counts and shares take in part of that weight.", "The d shell of Sc is wide enough to take in part of the neighbours' states, so its weight in the filled states and at the Fermi level can be too high.", "The remaining notes are on the crystal's structure and ground state.", "r²SCAN puts the magnetic metals Cr, Fe and Co too low in energy beside many of their compounds, so one that has been made can seem unstable, most of all where that element is among its competing phases."], "structure": {"cell": {"a": 3.616, "c": 8.876}, "sites": [["Sc", "2a", 0, 0, 0], ["Co", "4b", 0, 0.5, 0.2306], ["Si", "2a", 0, 0, 0.3751], ["B", "2a", 0, 0, 0.6207]], "relaxed_in": "r²SCAN", "starting_structure": "a calculated one from the Open Quantum Materials Database"}, "values": {"filled_shells": {"Sc 3d": {"electrons_per_atom": 1.9, "centre_eV": -2.62, "lower_mark_eV": -7.2, "upper_mark_eV": -0.4}, "Co 3d": {"electrons_per_atom": 7.9, "centre_eV": -2.15, "lower_mark_eV": -4.3, "upper_mark_eV": -0.8}, "Si 3p": {"electrons_per_atom": 3.0, "centre_eV": -4.03, "lower_mark_eV": -7.1, "upper_mark_eV": -1.4}, "B 2p": {"electrons_per_atom": 2.8, "centre_eV": -3.68, "lower_mark_eV": -6.6, "upper_mark_eV": -1.5}}, "states_at_the_fermi_level_per_eV_per_atom": 0.36, "mean_states_per_eV_per_atom_in_ranges_from_the_fermi_level": {"−1.5 to 0 eV": 0.93, "−0.3 to 0 eV": 0.4, "0 to 0.3 eV": 0.35, "0 to 1.5 eV": 0.55}, "shares_at_the_fermi_level_percent": {"Co 3d": 49, "Sc 3d": 25, "Si 3p": 10, "B 2p": 6, "the rest": 10}, "states_at_the_fermi_level_per_eV_per_atom_of_its_element": {"Sc 3d": 0.45, "Co 3d": 0.44, "Si 3p": 0.17, "B 2p": 0.11}}, "ground_state": {"method": "r²SCAN", "program": "our DFT code", "energy_above_hull_meV_per_atom": 22, "magnetic_order": "none"}, "notes_on_the_results": {"notes": ["Within 1.5 eV of the Fermi level the density of states, per eV and atom and averaged over about 0.1 eV, is highest (1.59) at −1.35 eV. It stays above half of that from −2.38 to −0.58 eV, which reaches beyond those 1.5 eV. Within 1.5 eV of the Fermi level it is lowest (0.35) at +0.20 eV."]}, "run_times": {"this_property": ["Our DFT code, r²SCAN single point with density of states (5 atoms, 11×11×11 k-mesh, 20×20×20 k-mesh for the density of states): 50 s on 4 vCPUs (AMD EPYC)."]}}